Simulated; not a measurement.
{"formula": "CoPtGe", "space_group": "P2_1/m", "property": "Bader charges", "method": {"name": "r²SCAN, with Bader's analysis of the density", "program": "our DFT code", "known_error": "In our tests on over 100 crystals, our DFT code's and VASP's mean charges of an element differed by 0.01 e in the median, and by about 0.3 e at most, in perchlorates, where our DFT code's match a calculation with all the electrons."}, "notes": ["A Bader charge is not an oxidation state: in a salt it's usually smaller, and in an alloy it also counts how the atoms share the space.", "Our own script averages the atoms' charges, and gives any maximum of the density on a bond between two like atoms of a non-metal or metalloid to those atoms.", "Electrons between the atoms, as in an electride, count as an atom's unless the density has a maximum there.", "The values leave out spin–orbit coupling.", "The remaining notes are on the crystal's structure and ground state.", "r²SCAN puts the magnetic metals Cr, Fe and Co too low in energy beside many of their compounds, so one that has been made can seem unstable, most of all where that element is among its competing phases.", "r²SCAN can give a metal moments that are too large, or that the real one lacks, and can choose the wrong order."], "caution": "The crystal's structure or ground state is in some doubt; see the notes after the results.", "values": {"mean_charges_e": {"Co": 0.24, "Pt": -0.64, "Ge": 0.4}, "mean_basin_volumes_Å3": {"Co": 10.6, "Pt": 18.3, "Ge": 12.6}}, "structure": {"cell": {"a": 3.852, "b": 3.649, "c": 5.986, "beta": 100}, "sites": [["Co", "2e", 0.2283, 0.25, 0.4994], ["Pt", "2e", 0.8129, 0.25, 0.8402], ["Ge", "2e", 0.6617, 0.25, 0.2272]], "relaxed_in": "r²SCAN", "starting_structure": "a calculated one from the Alexandria database"}, "ground_state": {"method": "r²SCAN", "program": "our DFT code", "energy_above_hull_meV_per_atom": 117, "magnetic_order": "ferromagnetic", "kind_of_order_is_decided_in_this_method": false}, "notes_on_the_results": {"notes": ["The remaining notes are on the crystal's structure and ground state.", "The crystal's relaxation began in space group P4/nmm with 6 atoms in the primitive cell, and didn't keep that symmetry.", "The magnetic order is undecided, since the lowest states are too close to rank with confidence."]}, "run_times": {"this_property": ["Our DFT code, r²SCAN single point with Bader charges (12 atoms, 512 k-points, spin-polarised): 1.8 min on 16 vCPUs (Intel Xeon)."]}}